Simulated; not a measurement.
{"formula": "YSc2Ni2", "space_group": "P4/mbm", "property": "relaxed structure and formation energy", "method": {"name": "r²SCAN", "program": "dft", "known_error": "On alloys and other crystals with few anions or none in our tests, it missed measured formation enthalpies by 0.05 eV per atom and volumes by 1.5% on average. Its competing phases and elements may have used any of our builds. Put on one zero, their energies agreed within 0.13 meV per atom in nine of ten, but about one magnetic run in fifty ended in another state."}, "notes": ["A learned potential took the relaxation's first steps, and DFT finished it. No distortion of lower symmetry was looked for, except any that an order of spins or orbitals brings, so the crystal may be unstable against one.", "The hull is built from a list of measured and predicted phases of these elements, in the same method. Most of those were relaxed by a learned potential and then loosely by DFT, which in a few left the potential's cell as it was.", "In our tests the cohesive energies of 22 transition metals missed by 0.4 eV per atom on average, and a compound carries its elements' errors in proportion.", "The states at the Fermi level are averaged over about 0.1 eV.", "The formation energy is relative to hcp Y (ferromagnetic in r²SCAN, unlike the real metal; the moments lower that metal by about 40 meV per Y atom), hcp Sc (ferromagnetic in r²SCAN, unlike the real metal; the moments lower that metal by about 40 meV per Sc atom) and ferromagnetic fcc Ni.", "Our list of phases has no other structure of this formula, so none was compared."], "values": {"formation_energy_eV_per_atom": -0.263, "energy_above_hull_meV_per_atom": 109, "cohesive_energy_eV_per_atom": 4.56, "band_gap_eV": 0.0, "states_at_fermi_level_per_eV_per_atom": 0.92, "unenhanced_sommerfeld_coefficient_mJ_per_K2_per_mol_of_atoms": 2.17, "density_g_per_cm3": 5.14, "volume_Å3_per_atom": 19.13, "magnetic_order": "none", "dimensions_of_bonding": 3, "is_polar": false, "nearest_neighbours_Å": {"Ni–Ni": 2.53, "Sc–Ni": 2.75, "Y–Ni": 2.84}, "neighbours": {"Y": "4 Ni at 2.84 Å and 8 Sc at 3.28 Å", "Sc": "6 Ni (4 at 2.75 and 2 at 2.89 Å), 1 Sc at 3.18 Å and 4 Y at 3.28 Å", "Ni": "1 Ni at 2.53 Å, 6 Sc (4 at 2.75 and 2 at 2.89 Å) and 2 Y at 2.84 Å"}, "shortest_distances_of_other_pairs_Å": {"Y–Y": 3.71}, "lowest_mixture_of_other_formulas": [{"formula": "ScNi", "space_group": "Pm-3m", "share_of_atoms": 0.8, "formation_energy_eV_per_atom": -0.466, "structure_is_from": "the Materials Project"}, {"formula": "Y", "share_of_atoms": 0.2}], "energy_above_that_mixture_meV_per_atom": 109}, "structure": {"cell": {"a": 7.18, "c": 3.711}, "sites": [["Y", "2a", 0, 0, 0], ["Sc", "4h", 0.1564, 0.6564, 0.5], ["Ni", "4g", 0.3752, 0.8752, 0]], "relaxed_in": "r²SCAN", "before_relaxation": {"source": "a calculated one from the Alexandria database", "space_group": "P4/mbm", "cell": {"a": 7.296, "c": 3.635}, "sites": [["Y", "2a", 0, 0, 0], ["Sc", "4h", 0.1557, 0.6557, 0.5], ["Ni", "4g", 0.3736, 0.8736, 0]]}}, "notes_on_the_results": {"notes": ["No lower state came from starting with parallel or opposed spins."]}, "run_times": {"relaxation_and_ground_state": ["The learned potential PET-OMat, first guess at the structure, which DFT may not use (10 atoms): 10 s on 4 vCPUs (AMD EPYC).", "r²SCAN single point, 8 runs (10 atoms): from 11 s (160 k-points, light settings) to 28 s (72 k-points, spin-polarised) on 4 vCPUs (Intel Xeon), summing to 2.7 min.", "r²SCAN single point, 3 runs (10 atoms, 160 k-points, spin-polarised, light settings): 13 to 19 s each on 16 vCPUs (Intel Xeon), summing to 45 s.", "r²SCAN relaxation (10 atoms, 192 k-points, 6 steps): 37 s on 4 vCPUs (Intel Xeon).", "r²SCAN single point with band energies (10 atoms, 224 k-points, bands at 138 k-points): 4 s on 16 vCPUs (AMD EPYC).", "Together these used 27 vCPU-minutes."]}}